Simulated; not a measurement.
{"formula": "C3H9IN6O", "space_group": "P-1", "property": "band gap", "method": {"name": "HSE06, without phonons or spin–orbit coupling, but for the values that name the coupling", "program": "dft", "known_error": "In our tests on crystals of molecules or rare-gas atoms, HSE06's gap was 2 to 4.6 eV narrower than our G₀W₀'s and 3.8 narrower than one measured band gap, though 0.3 above one edge of absorption."}, "notes": ["HSE06's band edges were sought on its k-mesh, at points where the ground state's bands lie at or near their edges, and where its own levels pointed to a narrower gap. So a place that symmetry doesn't fix is usually taken from those bands, and is only rough.", "The change that spin–orbit coupling makes to the gap is from HSE06 made self-consistent with it.", "Coordinates of k are in the reciprocal axes of the conventional cell."], "structure": {"cell": {"a": 6.355, "b": 6.655, "c": 11.077, "alpha": 106.44, "beta": 95.16, "gamma": 108.7}, "sites": [["C", "2i", 0.0403, 0.3305, 0.1328], ["C", "2i", 0.2021, 0.1038, 0.2057], ["C", "2i", 0.2941, 0.2072, 0.0331], ["H", "2i", 0.0266, 0.7628, 0.707], ["H", "2i", 0.1174, 0.4752, 0.917], ["H", "2i", 0.1362, 0.0158, 0.3641], ["H", "2i", 0.1832, 0.5451, 0.7801], ["H", "2i", 0.2228, 0.595, 0.5574], ["H", "2i", 0.2725, 0.8487, 0.5768], ["H", "2i", 0.3246, 0.9151, 0.2873], ["H", "2i", 0.3896, 0.2705, 0.8729], ["H", "2i", 0.5105, 0.1026, 0.9272], ["O", "2i", 0.1661, 0.7156, 0.5873], ["N", "2i", 0.0609, 0.2215, 0.2178], ["N", "2i", 0.0996, 0.5586, 0.8539], ["N", "2i", 0.1544, 0.3239, 0.0381], ["N", "2i", 0.2114, -0.0065, 0.2873], ["N", "2i", 0.3218, 0.0944, 0.1137], ["N", "2i", 0.414, 0.2014, 0.9411], ["I", "2i", 0.3995, 0.2897, 0.6314]], "relaxed_in": "r²SCAN+rVV10", "starting_structure": "a measured one from the Crystallography Open Database"}, "values": {"band_gap_eV": 4.65, "gap_type": "indirect", "valence_top_at": "near k = (−0.57, 0.21, 0.2)", "conduction_bottom_at": "zone-boundary point k = (0, 0.5, −0.5)", "least_direct_gap_eV": 4.68, "least_direct_gap_at": "near k = (0.05, −0.42, 0.25)", "band_gap_with_spin_orbit_eV": 4.43, "least_direct_gap_with_spin_orbit_eV": 4.47}, "ground_state": {"method": "r²SCAN+rVV10", "program": "dft", "energy_above_hull_meV_per_atom": 26, "band_gap_eV": 3.92, "band_gap_with_spin_orbit_eV": 3.73, "magnetic_order": "none"}, "notes_on_the_results": {"notes": ["The remaining notes are on the crystal's structure and ground state.", "Its volume ends 5% smaller than in the measured structure from which it began. The calculation leaves out thermal and zero-point expansion."]}, "run_times": {"this_property": ["HSE06 single point with band energies, 2 runs (40 atoms): 30 s (12 k-points, bands at 3 k-points) and 55 s (18 k-points, bands at 8 k-points) on 16 vCPUs (Intel Xeon).", "HSE06+SOC single point with band energies (40 atoms, 12 k-points, bands at 3 k-points): 3.4 min on 32 vCPUs (Intel Xeon).", "Together these used 2.2 vCPU-hours."]}}